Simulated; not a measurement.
{"step": "SiH3CH3* → CH3* + SiH3*", "covered_by": "F*, 25 in the cell, or 16.3 a nm²", "face": "NbSi₂(10-12)", "about": "Part of a network of reactions for the thermal atomic layer deposition of NbSi2 on itself. The slab was cut from the crystal at rev-vdW-DF2's lattice (a = 4.810, c = 6.607 Å), and is 7.6 Å thick, with its lowest 52% of atoms held and Si outermost. In rev-vdW-DF2 it had the lowest surface energy, by only 1 to 3%, of 24 endings of 6 low-index faces that aren't polar, each in its smallest cell, at chemical potentials midway between those of the film's equilibria with its two neighbouring solids. In rev-vdW-DF2's tests of this slab with Cl, CO and an adatom, a finer k-mesh than the energies' moved an energy of adsorption by up to 0.006 eV (0.5%), a wider cell (where the site was the same) by 0.01 eV (1.0%), and more held layers by 0.03 eV (2.5%), where the percentages are of those energies' mean size.", "method": "Plane-wave PAW DFT in our DFT code. rev-vdW-DF2 made the structures and vibrations, from starts that learned potentials proposed, and r²SCAN+rVV10, optB88-vdW and RPBE are single points on those structures. optB88-vdW is close kin to rev-vdW-DF2, so their agreement shows little. RPBE has no dispersion, so it binds large fragments too weakly, to the slab and to each other. A star marks what is adsorbed. Energies are electronic, with no zero-point energy unless they say so. PET-MAD ran with D3 dispersion. The slab is Nb27Si60, with its lowest 45 atoms held, in a cell of 1.53 nm² by 27.5 Å, with a dipole correction. Its k-mesh is 2×2 shifted for structures and 3×3 shifted for energies, which are extrapolated from a Gaussian smearing of 0.2 eV. Each energy had a search for lower electronic states. rev-vdW-DF2's also tested for a magnet, and the other methods have spin only where it found one. In a bond or a structure the slab's atoms are marked (s) and the layer's (l), and z is from the slab's highest atom under the layer alone. Atoms count as bonded within 1.22 times the sum of their covalent radii plus 0.1 Å, and hollows of different stacking aren't told apart. Wavenumbers are with the slab held still, so by the reduced mass the stretch of a bond to one of its atoms is too low, by up to about half where that atom is much the lighter. The layer is held still too, so the stretch of a heavy atom's bond to one of its light atoms can be several times too low. The layer's copies are spectators, and whatever the equation names is added to them. Every structure has that same count, which stay whole on the slab but are arranged anew, and its energy is taken against the layer alone, as its own search arranged it, which needn't be the lowest way. What is added can squeeze the spectators into the rest of a small cell, which can cost more than on a wide face at this coverage. Only a metal atom that is added, bare or in a complex, may bond to spectators, and not if one of its ligands is their like. Any other bond to one counts as another species, and so as another step. Whether such a layer would form, or last at a process's temperature, isn't tested here. Each reactant and product is at its lowest found, in a cell of its own with the whole layer. But SiH3CH3* was sought by landing the free molecule, so a lower form may lie behind a barrier. A path may pass through such a form, and the values still count from the given one.", "the_layer_alone_in_rev-vdW-DF2": {"copies_by_their_bonds": {"F to 1 Si": 13, "F to 1 Nb and 1 Si": 10, "F to 2 Nb and 1 Si": 2}, "copies_under_a_slab_atom": 3, "it_rebuilds_the_face": "It moves atoms of the slab by up to about 1.6 Å."}, "search": "The learned potential PET-MAD began 18 scans and 40 guesses with the bonds half made, tried tops in 112 further arrangements of the spectators, and refined the lowest. A further search put DFT's top on the clean face among the spectators. DFT tried only the lowest few paths, and a lower one may exist. Moves between sites, of the spectators too, are taken to be faster than the step.", "known_errors": ["Against 15 barriers of small molecules on Ru, Rh, Ir and NiAl, derived from measurements (three are those of functionals that match molecular beams, one of them RPBE), the mean absolute error was 0.41 eV (46% of the mean size) in rev-vdW-DF2, 0.50 (55%) in r²SCAN+rVV10, 0.35 (39%) in optB88-vdW and 0.16 (18%) in RPBE. On average rev-vdW-DF2 put the 7 from the gas 0.56 eV (77%) too low, the 5 splittings on the surface 0.29 eV (31%) too low and the 3 recombinations 0.28 eV (22%) too high. In rev-vdW-DF2, 29 differences between them of over 0.2 eV (0.87 on average) were 58% off, and 86% had the right sign. So rev-vdW-DF2 missed our pass mark (0.2 eV and 25%, with differences under 50% off and 85% right in sign). RPBE met it. Trends between faces are barely tested. No measured case had a halogen, a precursor or a large ligand, or was on Mo or a silicide.", "That check is of clean faces. Among spectators only two values were checked, water's binding among O on Ru and CO's barrier to burning among O on Rh (with 0.44 of a layer, against the measured 0.5), and the mean absolute error was 0.18 eV (20% of the mean size) in rev-vdW-DF2, 0.33 (37%) in r²SCAN+rVV10, 0.18 (21%) in optB88-vdW and 0.27 (30%) in RPBE. These are too few for a pass.", "A lower arrangement may exist. A fragment that is no step's reactant has seldom had such a start.", "Of 161 random states and tops on covered faces, a search twice as long from another seed found one lower by over 0.1 eV for 29 (18%), by 1.12 eV at most, and only a higher one for 25. It found one for 1 of the 2 that had none.", "In 14 random cases with no spin in the narrower cells, VASP's r²SCAN+rVV10 gave the saddles' heights over their two ends within 0.008 eV of this program's on average (1.0% of their mean size), and 0.04 eV at worst."], "outcome": "The top is a saddle that was converged on DFT's forces, with a negative curvature along its mode. DFT relaxations from its two sides gave the structures before and after it. Those could stop at 0.05 eV/Å, so either may be a shelf and no true minimum.", "top_above_the_reactants_eV": {"covered": {"rev-vdW-DF2": 4.57, "r²SCAN+rVV10": 4.99, "optB88-vdW": 4.78, "RPBE": 5.04, "range": "0.47 eV, 10% of their mean size (0.42 eV without RPBE)"}, "clean": {"rev-vdW-DF2": 1.22, "r²SCAN+rVV10": 1.28, "optB88-vdW": 1.29, "RPBE": 1.31}}, "top_above_the_free_molecule_eV": {"covered": {"rev-vdW-DF2": 4.29, "r²SCAN+rVV10": 4.66, "optB88-vdW": 4.37, "RPBE": 5.23, "range": "0.94 eV, 20% of their mean size (0.37 eV without RPBE)", "signs": "agree"}, "clean": {"rev-vdW-DF2": 0.37, "r²SCAN+rVV10": 0.37, "optB88-vdW": 0.59, "RPBE": 1.21}}, "top_above_the_products_eV": {"covered": {"r²SCAN+rVV10": 4.37, "optB88-vdW": 4.04, "RPBE": 3.43}, "clean": {"rev-vdW-DF2": 1.62, "r²SCAN+rVV10": 1.78, "optB88-vdW": 1.75, "RPBE": 1.6}}, "reaction_energy_eV": {"covered": {"r²SCAN+rVV10": 0.62, "optB88-vdW": 0.75, "RPBE": 1.61, "signs": "agree"}, "clean": {"rev-vdW-DF2": -0.4, "r²SCAN+rVV10": -0.5, "optB88-vdW": -0.46, "RPBE": -0.29}}, "rise_of_the_top_from_the_clean_face_eV": {"rev-vdW-DF2": 3.92, "r²SCAN+rVV10": 4.29, "optB88-vdW": 3.78, "RPBE": 4.02, "range": "0.51 eV, 13% of their mean size (0.51 eV without RPBE)", "signs": "agree"}, "rates": {"about": "By transition-state theory, at kT/h over the highest in free energy of the top and the two sides, with no tunnelling, diffusion or count of equivalent paths. Where two fragments meet, a constant is per site, and is to be multiplied by both coverages. The adsorbate's atoms vibrate harmonically on a rigid slab, with imaginary modes and those under 50 cm⁻¹ raised to that, which understates the entropy of what is loosely bound. They leave out the layer's own vibrations and the entropy of its arrangements.", "°C": [200, 300, 400], "forward": {"rev-vdW-DF2_zero_point_change_to_the_top_eV": -0.02, "rev-vdW-DF2_prefactor_over_the_top_at_300_°C_per_s": "1.5e+11", "log10_rate_constant_per_s": {"rev-vdW-DF2": [-37.3, -28.8, -22.9], "r²SCAN+rVV10": [-41.8, -32.5, -26.0], "optB88-vdW": [-39.5, -30.7, -24.5], "RPBE": [-42.3, -33.0, -26.4], "range": [5.0, 4.2, 3.5], "range_without_RPBE": [4.5, 3.7, 3.1]}}, "backward": {"rev-vdW-DF2_zero_point_change_to_the_top_eV": -0.02, "rev-vdW-DF2_prefactor_over_the_top_at_300_°C_per_s": "3.7e+12", "log10_rate_constant_per_s": {"rev-vdW-DF2": [-28.7, -21.5, -16.4], "r²SCAN+rVV10": [-33.8, -25.7, -20.0], "optB88-vdW": [-30.3, -22.8, -17.5], "RPBE": [-23.8, -17.5, -13.0], "range": [10.0, 8.2, 7.0], "range_without_RPBE": [5.1, 4.2, 3.6]}}, "from_the_gas": {"about": "Of an ideal gas that is trapped at every collision, and then either leaves or takes this step, on 15 sites a nm². It assumes a free way to where the path begins, which may be a ready hole in the layer, so the real chance may be orders of magnitude lower.", "collisions_per_site_and_s_at_10_Pa": [12000.0, 11000.0, 10000.0], "log10_chance_per_collision_if_the_way_in_is_free": {"rev-vdW-DF2": [-50.1, -42.0, -36.2], "r²SCAN+rVV10": [-54.2, -45.3, -39.1], "optB88-vdW": [-51.0, -42.7, -36.9], "RPBE": [-60.2, -50.3, -43.3], "range": [10.1, 8.3, 7.1], "range_without_RPBE": [4.1, 3.3, 2.9]}}}, "in_rev-vdW-DF2": {"apart": {"SiH3CH3*": "it lies clear of the slab", "CH3*": "C to 1 Si", "SiH3*": "Si to 1 Si"}, "along_the_path": {"before": {"eV_against_the_top_on_the_structures_mesh": -1.87, "parting_C1–Si5_Å": 1.85, "bonded": "H to 1 Si"}, "top": {"eV_against_the_top_on_the_structures_mesh": 0.0, "parting_C1–Si5_Å": 2.36, "bonded": "C to 1 Si; Si to 1 Si"}, "after": {"eV_against_the_top_on_the_structures_mesh": -0.98, "parting_C1–Si5_Å": 3.1, "bonded": "C to 1 Si; Si to 1 Si"}}, "at_the_top": {"bonds_to_the_slab_Å": {"C1–Si(s)": [2.02], "Si5–Si(s)": [2.67]}, "own_bonds_Å": {"C1–H2": 1.1, "C1–H3": 1.11, "C1–H4": 1.09, "C1–Si5": 2.36, "Si5–H6": 1.48, "Si5–H7": 1.48, "Si5–H8": 1.48}, "bader_charge_e": 0.08, "bader_charges_e": {"C1": -0.8, "H2": 0.09, "H3": 0.1, "H4": 0.11, "Si5": 2.38, "H6": -0.56, "H7": -0.62, "H8": -0.62}, "work_function_eV": {"the_layer_alone": 6.32, "with_it": 5.9}, "wavenumbers_cm-1": "423i 81 106 158 227 268 349 373 470 539 619 733 831 921 932 1185 1357 1373 2198 2238 2249 2863 2993 3124", "to_the_nearest_spectators_Å": ["H4–F(l) 2.08", "H6–F(l) 2.16", "H2–F(l) 2.27"], "structure_Å": "C1 0.00 0.00 1.09; H2 0.09 -0.83 1.81; H3 0.75 -0.30 0.33; H4 0.29 0.96 1.52; Si5 -2.07 -0.16 2.22; H6 -3.50 -0.02 1.88; H7 -1.73 -1.47 2.81; H8 -1.57 1.01 2.99; Si(s) -1.41 0.11 -0.35; F(l) 0.17 3.03 1.33; F(l) -4.73 0.81 0.31; F(l) 1.02 -2.61 0.76"}}, "notes": ["SiH3CH3* is bound differently on the clean face (Si to 2 Nb and 1 Si; H to 1 Nb (×2)), so the two faces' values are of unlike states.", "In RPBE the reactant lies above the free molecule at this structure, so barriers and rates from that state mean little there."], "doubts": ["Some of these results are doubtful; see the notes after them."], "notes_on_the_results": {"doubts": ["SiH3CH3*, with the layer, moves an atom of the slab by about 1.57 Å, so it doesn't simply lie on the face as that was cut.", "On PET-MAD 20 of 112 starts of SiH3CH3* broke up, so it may split where it reaches the slab, as most of those starts put it in a ready hole in the layer. Its state is only the lowest that stayed whole.", "CH3*, with the layer, moves an atom of the slab by about 1.62 Å, so it doesn't simply lie on the face as that was cut.", "SiH3*, with the layer, moves an atom of the slab by about 1.47 Å, so it doesn't simply lie on the face as that was cut.", "The top, with the layer, moves an atom of the slab by about 1.89 Å, so it doesn't simply lie on the face as that was cut."]}, "run_times": ["a search for a fragment's layers with the learned potential PET-MAD (123 atoms): 4,929 s on 16 vCPUs (AMD EPYC).", "anneals by molecular dynamics, and relaxations with a learned potential, and not DFT (112 atoms): 161 s on one shared H100.", "relaxations with a learned potential, and not DFT (112 atoms): 2 s on one shared H100.", "rev-vdW-DF2 relaxation of a slab in our DFT code, 5 runs (112 atoms): 68 to 283 s each on 16 vCPUs (AMD EPYC, Intel Xeon).", "rev-vdW-DF2 single point on a slab in our DFT code, with a search for lower electronic states, 4 runs (112 to 120 atoms): 45 to 444 s each on 16 vCPUs (AMD EPYC, Intel Xeon).", "a search for a fragment's poses with the learned potential PET-MAD (95 atoms): 298 s on 16 vCPUs (Intel Xeon).", "a search for a step's saddles with the learned potential PET-MAD, 3 runs (95 to 120 atoms): 929 to 3,673 s each on 16 vCPUs (AMD EPYC, Intel Xeon).", "a search for a fragment's poses among spectators with the learned potential PET-MAD (120 atoms): 1,784 s on 16 vCPUs (Intel Xeon).", "rev-vdW-DF2 search for a saddle and its ends in our DFT code, with the learned potential PET-MAD choosing the steps (120 atoms): 4,779 s on 16 vCPUs (Intel Xeon).", "r²SCAN+rVV10 single point on a slab in our DFT code, with a search for lower electronic states, 2 runs (112 to 120 atoms): 152 to 213 s each on 16 vCPUs (AMD EPYC).", "optB88-vdW single point on a slab in our DFT code, with a search for lower electronic states, 2 runs (112 to 120 atoms): 56 to 231 s each on 16 vCPUs (AMD EPYC, Intel Xeon).", "RPBE single point on a slab in our DFT code, with a search for lower electronic states, 2 runs (112 to 120 atoms): 42 to 117 s each on 16 vCPUs (AMD EPYC, Intel Xeon).", "rev-vdW-DF2 force constants of an adsorbate by finite differences in our DFT code, 2 runs (120 atoms): 402 to 840 s each on 16 vCPUs (AMD EPYC, Intel Xeon)."]}